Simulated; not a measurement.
{"formula": "BaRh2B2", "space_group": "I4/mmm", "property": "barrier to an atom's migration", "of": {"atom": "B", "mechanism": "vacancy", "path": "the easiest"}, "method": {"name": "r²SCAN in a supercell, on paths from nudged elastic bands in the learned potential PET-MAD", "program": "The DFT code, with UPET 0.3.1 and ASE 3.30 for the paths", "known_error": ""}, "notes": ["The barrier is the least energy, above the lowest form of one isolated vacancy, at which the hops that were found join into an endless path. The energy to make the vacancy, its binding to other defects, and zero-point motion are left out.", "The supercell has 45 atoms and repeats every 10.1 Å, with the crystal's lattice held. The vacancy is neutral, since the crystal is a metal.", "The potential's own figures and the size corrections come from structures that the learned potential PET-MAD relaxed and DFT didn't. The potential was trained on r²SCAN.", "Each energy has its own size correction, for the strain between the defect and its periodic copies, which the potential finds in a cell of 270 atoms.", "The search follows a limited number of forms and hops, and can miss a lower path.", "Fixed settings of the search for hops, unless a run says otherwise: BFGS relaxes the defect's forms to 0.015 eV/Å or for 150 steps, whichever comes first. Each hop is first relaxed halfway along, in up to 5 of the roomiest ways past the atoms in between. Only hops that may bear on a barrier, and a few more, get a band, by one of those ways. Another way gets one only if its middle lies below that band's top, so a lower way can be missed. A band starts with 5 to 9 images between its ends, and has springs of 1 eV/Å² and the improved tangent. FIRE moves it to 0.3 eV/Å or for 25 steps, and then, with its top image climbing and looser limits for the others, to 0.04 eV/Å or for 80 steps. A band that passes a resting place is split there. A top image that hasn't settled is then moved on its own, by BFGS. A hop is given up if its ends relax to other places, if over 0.12 eV/Å is left on its top image, or if an atom jumps over 2.2 Å between images. In a larger cell BFGS relaxes each form and saddle to 0.01 eV/Å or for 110 steps, with a saddle kept from moving along its unstable mode, or along its band if none is found. It counts as lost there if its fastest atom's distance to one of its 4 nearest neighbours changes by over 0.3 Å. Any band still running 120 minutes into the search is stopped, and so is any relaxation at 180 minutes.", "Fixed settings of the denser bands in PET-MAD: up to 12 hops that still have no saddle, and may decide the easiest path or the barrier that was asked for, get such bands from two starts, and keep the lower. Those have 7 to 35 images between their ends, whatever number the run has set, and springs of 5 eV/Å². FIRE moves them whole for up to 250 steps, and only then do their top images climb, by BFGS. They are given up 220 minutes into the search, and in this potential the search's other two limits on time are 180 minutes longer than usual.", "Fixed settings of DFT's correction of a hop: it takes up to 10 quasi-Newton steps, which start from the potential's force constants and move no atom over 0.2 Å. They end once the next is predicted to change the energy by under 0.02 eV, or 0.06 after the last that is allowed, and that change is added. A saddle whose first forces reach 0.15 eV/Å (rms) is also tested by a step off it, if any step is left."], "caution": "Some of these results are doubtful; see the notes after them.", "structure": {"cell": {"a": 3.909, "c": 11.441}, "sites": [["Ba", "2a", 0, 0, 0], ["Rh", "4d", 0, 0.5, 0.25], ["B", "4e", 0, 0, 0.3172]], "relaxed_in": "r²SCAN", "starting_structure": "a measured one from the Crystallography Open Database"}, "values": {"barrier_eV": 3.39, "path_crosses_the_crystal": "in the ab plane", "hops_calculated_in_DFT": [{"between": "two B sites", "length_Å": 3.16, "saddle_above_the_lowest_form_eV": 3.39}, {"between": "two B sites", "length_Å": 3.91, "direction": "along a", "saddle_above_the_lowest_form_eV": 3.53}], "neighbours_of_the_moving_atom": {"at_the_limiting_saddle": "2 Rh at 1.87 Å and 1 Ba at 2.68 Å", "nearest_other_atom_there": "Rh at 2.86 Å", "nearest_Rh_there_had_they_not_moved": "1.64 Å", "nearest_Rh_when_it_is_on_its_lattice_site": "4 at 2.10 Å"}, "size_correction_in_the_barrier_eV": -0.02, "by_the_learned_potential_alone": {"barrier_eV": 3.42, "energies_along_the_limiting_hop_without_size_correction_eV": [0.0, 0.44, 1.42, 2.73, 3.44, 3.04, 1.97, 0.67, 0.02], "limiting_hop_bows_by_Å": 0.9}}, "ground_state": {"method": "r²SCAN", "program": "dft", "energy_above_hull_meV_per_atom": 0, "magnetic_order": "none"}, "notes_on_the_results": {"notes": ["For the vacancy, DFT's energy is that of a structure which the potential relaxed and DFT didn't, since DFT's forces on it were already small.", "On the potential's vacancy and saddle, r²SCAN found forces of 0.08 eV/Å (rms). Relaxing the saddle in r²SCAN moved atoms by up to 0.05 Å. That took 1 step for the saddle.", "Of 4 candidate hops, the potential has a finished band for 3. The search dropped 1 of the 4 beforehand, for lying over about 5 eV halfway or for sliding to another resting place. With no correction for the cell's size, it has the limiting hop's top at 3.44 eV. The lowest hop that this calculation left to the potential is one of 5.73 Å in the ac plane, with its top at 4.41 eV.", "Joining hops into one network in all three directions takes 4.49 eV, by a calculation that rests partly on structures which only the potential relaxed. The search tries no hop longer than 6.3 Å, and the 4.49 eV hop is nearly that long, so it may have missed a lower path.", "The potential's own barrier is rough, as any over 3 eV is, since a potential learns few cells that are so squeezed.", "In the supercell the potential has 3.44 eV for the saddle that limits its own easiest path, and on the same structures, with no atom moved, a second potential, PET-OMat, has 3.40 eV.", "The remaining notes are on the crystal's structure and ground state.", "Learned potentials relaxed some other structures of this formula and put them higher, and DFT didn't calculate them, so one may still be lower."]}, "run_times": {"this_property": ["The learned potential PET-MAD, relaxations and nudged elastic bands for a vacancy's hops, then single points of the smaller cell in PET-OMat (44 atoms, at least 3 paths, minima and saddles relaxed again with 269 atoms): 9.2 min on 16 vCPUs (Intel Xeon).", "The learned potential PET-MAD, finite-difference Hessian to precondition DFT's steps, 3 runs (44 atoms): 20 to 24 s each on 4 vCPUs (AMD EPYC), summing to 67 s.", "r²SCAN single point, 5 runs (44 atoms, 4×4×4 k-mesh): 20 to 66 s each on 16 vCPUs (AMD EPYC), summing to 4.0 min.", "Together these used 3.6 vCPU-hours."]}}